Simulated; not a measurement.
{"formula": "Ca4Ta6O19", "space_group": "I23", "property": "lattice thermal conductivity", "of": {"temperature_K": 300}, "method": {"name": "the phonons' Boltzmann equation with three-phonon, four-phonon and isotope scattering, and wave-like tunnelling between branches, on forces from r²SCAN", "program": "The DFT code, phono3py 4.13 and FourPhonon 1.3, with our own scripts for the force constants", "known_error": "Our test against measurement left out runs that failed such a check."}, "notes": ["The crystal is taken as perfectly ordered, and any mixing of its elements on one kind of site, as in a solid solution, would usually lower the conductivity, and greatly if their masses differ widely.", "Wavevectors q are in the reciprocal axes of the conventional cell.", "The values leave out spin–orbit coupling.", "The remaining notes are on the crystal's structure and ground state.", "In a wide-gap oxide of Ti, V, Nb, Ta, Mo or W, the gap in r²SCAN is typically 0 to 15% below the measured edge of absorption, by our tests."], "caution": "Some of these results are doubtful; see the notes after them.", "structure": {"cell": {"a": 9.258}, "sites": [["Ca", "8c", 0.1408, 0.1408, 0.1408], ["Ta", "12e", 0.167, 0.5, 0], ["O", "2a", 0, 0, 0], ["O", "12d", 0.3621, 0, 0], ["O", "24f", 0.0239, 0.2866, 0.3278]], "relaxed_in": "r²SCAN", "starting_structure": "a calculated one from the Alexandria database"}, "values": {"conductivity_W_per_m_K": null}, "ground_state": {"method": "r²SCAN", "program": "dft", "energy_above_hull_meV_per_atom": 117, "magnetic_order": "none"}, "notes_on_the_results": {"notes": ["The conductivity isn't settled, since the mesh of phonons is too coarse for it.", "The solution itself came to 1.65 W/(m K), as a mean over directions. That and the figures below may be far off, and count as no values. The force constants were fitted to the forces in 50 randomly displaced supercells, with Born charges found by perturbation theory with r²SCAN.", "The heat capacity is 2.33 MJ/(m³ K). In displacements as large as classical thermal motion's, the cubic forces are 15% of the harmonic ones. The strongest bonds set that figure, which says little of a loosely held atom. Over all the modes, most of which carry little heat, the phonons' widths are on average 4.9% of their frequencies. Four-phonon collisions make 15% of the scattering of those that carry the heat.", "Half of the heat is carried by phonons below 54 cm⁻¹, and nine tenths below 284, in a spectrum that reaches 840. Half is carried by free paths of over 5.1 nm, in modes that hold 2.4% of the heat capacity. Half is carried by phonons that are faster than 1.8 km/s, and half by those that live longer than 2.8 ps. These medians follow whichever modes still carry the heat, so more scattering can raise them.", "By frequency, in steps of 50 cm⁻¹ from zero, the shares of the heat are 46, 24, 6, 7, 4, 4 and 5%, with 5% above 350. By branch, counted from the lowest at each wavevector, the first 6 carry 13, 24, 4, 11, 5 and 7%, and the other 81 together 35%.", "These are the 8 modes with the largest shares of the heat on this mesh of 125 wavevectors, each with its number of equivalent wavevectors, its frequency, speed and lifetime, and their joint share: branch 2 at q = (1/5, 1/5, 0), ×12, 34 cm⁻¹, 2.8 km/s, 12 ps, 16.6%; branch 2 at q = (2/5, 1/5, 1/5), ×24, 41 cm⁻¹, 2.1 km/s, 3.8 ps, 4.7%; branch 1 at q = (2/5, 1/5, 1/5), ×24, 36 cm⁻¹, 2.2 km/s, 3.4 ps, 4.5%; branch 1 at q = (1/5, 1/5, 0), ×12, 18 cm⁻¹, 1.4 km/s, 12 ps, 4.4%; branch 4 at q = (1/5, 1/5, 0), ×12, 44 cm⁻¹, 2.5 km/s, 3.2 ps, 3.9%; branch 6 at q = (2/5, 0, 0), ×6, 72 cm⁻¹, 3.5 km/s, 3.8 ps, 3.6%; branch 1 at q = (3/5, 2/5, 1/5), ×24, 39 cm⁻¹, 2.1 km/s, 2.8 ps, 2.9%; branch 4 at q = (2/5, 1/5, 1/5), ×24, 54 cm⁻¹, 1.8 km/s, 3.0 ps, 2.2%. The modes nearest Γ also stand for the longer waves that the mesh misses, so their shares, and those of the lowest frequencies, depend on the mesh.", "It would be 11% higher without four-phonon scattering, 1% higher with one isotope of each element, and the same by relaxation times, which treat every collision as resisting the flow. Tunnelling between modes gives 41% of it, or 0.68 W/(m K), which is left out of the shares of the heat above. Our own correction for the longest sound waves, which phono3py's mesh samples poorly, gives 8% of the conductivity. In grains of 100 nm, whose walls scatter every phonon, it is 1.56 W/(m K), or 95% as much. Of the heat in those grains, tunnelling aside, half is carried below 56 cm⁻¹ and nine tenths below 305, and the lowest three branches carry 38%. Tunnelling isn't calculated again for the mean values without four-phonon scattering, with one isotope of each element and in grains, but is held at 0.68 W/(m K).", "By the fitted force constants, the lowest optical mode at Γ is 40 cm⁻¹, with 94% of its kinetic energy on Ta; and the lowest mode of the waves that double the cell, at H, is 27 cm⁻¹, with 81% of its kinetic energy on Ta and 11% on Ca. Under 40 cm⁻¹ the fit can be off by tens of cm⁻¹, and can hide a weak instability.", "At 300 K its phonons are strongly damped. Heat then also shifts their frequencies, which is left out, and can change the value by a third or more.", "A separate calculation of its harmonic spectrum, by frozen waves, found no imaginary mode at its own wavevectors."]}, "run_times": {"this_property": ["Drawing of randomly displaced supercells: 3 s on 4 vCPUs (AMD EPYC).", "r²SCAN single point, 50 runs: from 10 s (145 atoms, 1 k-point) to 71 s (145 atoms, 2×2×2 k-mesh) on 16 vCPUs (AMD EPYC), summing to 17 min.", "r²SCAN single point, 4 runs: from 21 s to 28 s (both of those: 116 atoms, 1 k-point) on 4 vCPUs (AMD EPYC), summing to 96 s.", "r²SCAN DFPT permittivity and Born charges with their ground state (29 atoms, 3×3×3 k-mesh, further k-points of its own for the field's response): 31 s on 16 vCPUs (AMD EPYC).", "phono3py and FourPhonon, phonon Boltzmann transport with three-phonon scattering and randomly sampled four-phonon processes, after a fit of force constants to given forces (29 atoms, 125 three-phonon q-points): 1.7 min on 16 vCPUs (Intel Xeon).", "Together these used 5.3 vCPU-hours."]}}